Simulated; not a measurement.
{"formula": "LaScSi3", "space_group": "Cmcm", "property": "orbital make-up of the electronic states", "method": {"name": "r²SCAN, with Löwdin's projections of the states", "program": "our DFT code", "known_error": "In our tests on 61 crystals, our DFT code and VASP agreed within 0.05 eV on a centre and 1 point on a share nine times in ten, but another choice of orbitals often changes a share by 10 to 60% of itself, and typically moves a centre by 0.1 eV, or by 0.3 for an early metal's d and 0.7 for a metal's p."}, "notes": ["Our DFT code projects the states on free atoms' orbitals, made orthogonal by Löwdin's method, and our own script averages over energy, so counts and shares are approximate.", "A shell's centre is the mean energy of the middle 80% of its filled states, over all its element's atoms, and its marks are the means around their 10% and 90% points. Its count includes its share of the bonds, so a formally empty shell has one too.", "Energies are from the Fermi level, and states are counted down to −12 eV, or −17 for La 5d, Sc 3d and Si 3p. A shell may have gaps between its marks, so its centre is a mean and needn't be a level. Weight in a distant band can pull a mark far out, and the centre too.", "Densities of states are of both spins, and are converged to about 5%, except beside narrow peaks and in dips. Those at the Fermi level are averaged over about 0.1 eV, so beside a steep edge they take in its tail.", "The rest of the states lies in shells that aren't named, such as most elements' outer s, or in no orbital, as between the atoms. Most metals' empty p shells aren't projected on, so their neighbours' counts and shares take in part of that weight.", "The d shells of La and Sc are wide enough to take in part of the neighbours' states, so their weight in the filled states and at the Fermi level can be too high.", "The f shell of La is empty in the free atom, so its count is mixed in from other states, and its weight in the filled states and at the Fermi level depends much on the projection."], "structure": {"cell": {"a": 4.282, "b": 24.149, "c": 3.915}, "sites": [["La", "4c", 0, 0.0739, 0.25], ["Sc", "4c", 0, 0.7967, 0.25], ["Si", "4c", 0, 0.3742, 0.25], ["Si", "4c", 0, 0.4734, 0.25], ["Si", "4c", 0, 0.6845, 0.25]], "relaxed_in": "r²SCAN", "starting_structure": "a calculated one from the Alexandria database"}, "values": {"filled_shells": {"La 5d": {"electrons_per_atom": 2.4, "centre_eV": -2.76, "lower_mark_eV": -8.7, "upper_mark_eV": -0.5}, "La 4f": {"electrons_per_atom": 0.2, "centre_eV": -1.59, "lower_mark_eV": -5.9, "upper_mark_eV": -0.1}, "Sc 3d": {"electrons_per_atom": 1.9, "centre_eV": -1.74, "lower_mark_eV": -5.6, "upper_mark_eV": -0.2}, "Si 3p": {"electrons_per_atom": 2.9, "centre_eV": -3.69, "lower_mark_eV": -8.1, "upper_mark_eV": -1.2}}, "states_at_the_fermi_level_per_eV_per_atom": 0.4, "mean_states_per_eV_per_atom_in_ranges_from_the_fermi_level": {"−1.5 to 0 eV": 0.42, "−0.3 to 0 eV": 0.54, "0 to 0.3 eV": 0.38, "0 to 1.5 eV": 0.56}, "shares_at_the_fermi_level_percent": {"Si 3p": 32, "Sc 3d": 29, "La 5d": 20, "La 4f": 6, "the rest": 12}, "states_at_the_fermi_level_per_eV_per_atom_of_its_element": {"La 5d": 0.4, "La 4f": 0.13, "Sc 3d": 0.59, "Si 3p": 0.22}}, "ground_state": {"method": "r²SCAN", "program": "our DFT code", "energy_above_hull_meV_per_atom": 53, "magnetic_order": "none"}, "notes_on_the_results": {"notes": ["Within 1.5 eV of the Fermi level the density of states, per eV and atom and averaged over about 0.1 eV, is highest (0.79) at +1.35 eV. Within 1.5 eV of the Fermi level it is lowest (0.28) at −1.30 eV."]}, "run_times": {"this_property": ["Our DFT code, r²SCAN single point with density of states (10 atoms, 9×9×9 k-mesh, 4,352-point k-mesh for the density of states): 38 s on 16 vCPUs (AMD EPYC)."]}}